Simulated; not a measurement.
{"step": "AlClF* → AlCl* + F*", "face": "Ni₂Al₃(10-11)", "about": "Part of a network of reactions for the thermal atomic layer deposition of Ni2Al3 on itself. The slab was cut from the crystal at rev-vdW-DF2's lattice (a = 4.023, c = 4.895 Å), and is 8.5 Å thick, with its lowest 56% of atoms held and Al outermost. In rev-vdW-DF2 it had the lowest surface energy of 27 endings of 9 low-index faces that aren't polar, each in its smallest cell, at chemical potentials midway between those of the film's equilibria with its two neighbouring solids. In rev-vdW-DF2's tests of this slab with Cl, CO and an adatom, a finer k-mesh than the energies' moved an energy of adsorption by up to 0.01 eV (0.9%), a wider cell (where the site was the same) by 0.01 eV (0.9%), and more held layers by 0.04 eV (2.9%), where the percentages are of those energies' mean size.", "method": "Plane-wave PAW DFT in our DFT code. rev-vdW-DF2 made the structures and vibrations, from starts that learned potentials proposed, and r²SCAN+rVV10, optB88-vdW and RPBE are single points on those structures. optB88-vdW is close kin to rev-vdW-DF2, so their agreement shows little, and RPBE has no dispersion, so it binds large fragments too weakly. A star marks what is adsorbed. Each fragment is alone in its cell on a clean face, where a film that grows is crowded and rough. Energies are electronic, with no zero-point energy unless they say so. The slab is Al60Ni30, with its lowest 50 atoms held, in a cell of 1.21 nm² by 25 Å, with a dipole correction. Its k-mesh is 2×2 shifted for structures and 3×3 for energies, which are extrapolated from a Gaussian smearing of 0.2 eV. Each energy had a search for lower electronic states. rev-vdW-DF2's also tested for a magnet, and the other methods have spin only where it found one. Wavenumbers are with the slab held still, so by the reduced mass the stretch of a bond to one of its atoms is too low, by up to about half where that atom is much the lighter. Reactants and products are each at their lowest found, and apart, from runs that aren't among those timed here. Atoms count as bonded within 1.22 times the sum of their covalent radii plus 0.1 Å, and hollows of different stacking aren't told apart.", "search": "The learned potential PET-MAD began 18 scans and 40 guesses with the bonds half made, and refined the lowest, which it also tried at 24 other places. Another learned potential climbed from 32 copies of the lowest tops. DFT tried 3 of the lowest paths, and a lower one may exist. Moves between sites and conformers are taken to be faster than the step. One calculator jumped between all these structures, which is the likely cause of any warning on its trajectory's energy.", "known_errors": ["Against 15 barriers of small molecules on Ru, Rh, Ir and NiAl, derived from measurements (three are those of functionals that match molecular beams, one of them RPBE), the mean absolute error was 0.41 eV (46% of the mean size) in rev-vdW-DF2, 0.50 (55%) in r²SCAN+rVV10, 0.35 (39%) in optB88-vdW and 0.16 (18%) in RPBE. On average rev-vdW-DF2 put the 7 from the gas 0.56 eV (77%) too low, the 5 splittings on the surface 0.29 eV (31%) too low and the 3 recombinations 0.28 eV (22%) too high. In rev-vdW-DF2, 29 differences between them of over 0.2 eV (0.87 on average) were 58% off, and 86% had the right sign. So rev-vdW-DF2 missed our pass mark (0.2 eV and 25%, with differences under 50% off and 85% right in sign). RPBE met it. Trends between faces are barely tested. No measured case had a halogen, a precursor or a large ligand, or was on Mo or a silicide.", "In all 26 whole reactions that were checked against tabulated enthalpies (of metal halides, carbonyls and RuO₄), all four methods put the way from the gaseous precursor to the film too far uphill, by a mean 1.6 to 1.9 eV a molecule (47% to 57% of the mean size). Their spread doesn't show this error, and how it's shared among the steps is unknown.", "A random 162 steps were searched again on PET-MAD alone, about three times as hard and from another seed. In rev-vdW-DF2 its top was over 0.1 eV lower (about 14% of a typical barrier) in 24, and that much higher in 11. Only 10 of the lower ones were converged saddles that lead to the products, and those were at most 0.5 eV lower.", "As a test of the program alone, VASP made r²SCAN+rVV10 single points on the same structures for 1099 steps of smaller fragments without spin. Its barriers differed from our DFT code's by a mean 0.004 eV (0.6% of their mean size), and by at most 0.03."], "outcome": "The top is a saddle that was converged on DFT's forces, with a negative curvature along its mode. DFT relaxations from its two sides gave the structures before and after it. Those could stop at 0.05 eV/Å, so either may be a shelf and no true minimum.", "top_above_the_reactants_eV": {"rev-vdW-DF2": 0.34, "r²SCAN+rVV10": 0.33, "optB88-vdW": 0.34, "RPBE": 0.31, "range": "0.03 eV, 9% of their mean size (0.01 eV without RPBE)"}, "reaction_energy_eV": {"rev-vdW-DF2": -0.31, "r²SCAN+rVV10": -0.33, "optB88-vdW": -0.29, "RPBE": -0.45, "range": "0.16 eV, 46% of their mean size (0.04 eV without RPBE)", "signs": "agree"}, "rates": {"about": "By transition-state theory, at kT/h over the highest in free energy of the top and the two sides, with no tunnelling, diffusion or count of equivalent paths. Where two fragments meet, a constant is per site, and is to be multiplied by both coverages. The adsorbate's atoms vibrate harmonically on a rigid slab, with imaginary modes and those under 50 cm⁻¹ raised to that, which understates the entropy of what is loosely bound.", "°C": [200, 300, 400], "forward": {"rev-vdW-DF2_zero_point_change_to_the_top_eV": -0.01, "rev-vdW-DF2_prefactor_over_the_top_at_300_°C_per_s": "4.8e+12", "log10_rate_constant_per_s": {"rev-vdW-DF2": [9.2, 9.8, 10.2], "r²SCAN+rVV10": [9.3, 9.9, 10.3], "optB88-vdW": [9.2, 9.8, 10.3], "RPBE": [9.5, 10.1, 10.5], "range": [0.3, 0.3, 0.3], "range_without_RPBE": [0.1, 0.1, 0.1]}}, "backward": {"rev-vdW-DF2_zero_point_change_to_the_top_eV": 0.0, "rev-vdW-DF2_prefactor_over_the_top_at_300_°C_per_s": "4.2e+12", "log10_rate_constant_per_s": {"rev-vdW-DF2": [5.7, 6.9, 7.8], "r²SCAN+rVV10": [5.6, 6.9, 7.7], "optB88-vdW": [5.9, 7.1, 7.9], "RPBE": [4.5, 6.0, 7.0], "range": [1.4, 1.1, 0.9], "range_without_RPBE": [0.3, 0.2, 0.2]}}}, "in_rev-vdW-DF2": {"apart": {"AlClF*": "Al to 3 Al; F to 1 Al", "AlCl*": "Al to 4 Al", "F*": "F to 2 Al"}, "along_the_path": {"before": {"eV_against_the_top_on_the_structures_mesh": -0.25, "parting_Al1–F3_Å": 1.88, "bonded": "Al to 4 Al; F to 1 Al"}, "top": {"eV_against_the_top_on_the_structures_mesh": 0.0, "parting_Al1–F3_Å": 2.76, "bonded": "Al to 4 Al; F to 1 Al"}, "after": {"eV_against_the_top_on_the_structures_mesh": 0.0, "parting_Al1–F3_Å": 2.99, "bonded": "Al to 4 Al; F to 1 Al"}}, "at_the_top": {"bonds_to_the_slab_Å": {"Al1–Al(s)": [2.53, 2.67, 2.67, 2.81], "F3–Al(s)": [1.73]}, "own_bonds_Å": {"Al1–Cl2": 2.12}, "bader_charge_e": "not given, as its basins were doubtful", "work_function_eV": {"clean": 3.87, "with_it": 4.84}, "largest_move_of_a_slab_atom_Å": 0.4, "wavenumbers_cm-1": "34i 40 74 98 149 150 194 517 535", "structure_Å": "Al1 0.00 0.00 1.91; Cl2 0.09 0.14 4.02; F3 1.42 2.37 1.88; Al(s) -1.51 1.17 0.05; Al(s) 1.74 -0.78 0.04; Al(s) 1.16 1.93 0.24; Al(s) -0.95 -1.60 0.20"}}, "run_times": ["a search for a fragment's poses with the learned potential PET-MAD (93 atoms): 453 s on 16 vCPUs (Intel Xeon).", "a search for a step's saddles with the learned potential PET-MAD (93 atoms): 1,385 s on 16 vCPUs (Intel Xeon).", "rev-vdW-DF2 search for a saddle and its ends in our DFT code, with the learned potential PET-MAD choosing the steps, 2 runs (93 atoms): 566 to 5,877 s each on 16 vCPUs (Intel Xeon).", "rev-vdW-DF2 relaxation of a slab in our DFT code (90 atoms): 31 s on 16 vCPUs (AMD EPYC).", "rev-vdW-DF2 single point on a slab in our DFT code, with a search for lower electronic states, 3 runs (90 to 93 atoms): 43 to 650 s each on 16 vCPUs (Intel Xeon).", "r²SCAN+rVV10 single point on a slab in our DFT code, with a search for lower electronic states, 2 runs (90 to 93 atoms): 131 to 135 s each on 16 vCPUs (AMD EPYC).", "optB88-vdW single point on a slab in our DFT code, with a search for lower electronic states, 2 runs (90 to 93 atoms): 32 to 51 s each on 16 vCPUs (AMD EPYC).", "RPBE single point on a slab in our DFT code, with a search for lower electronic states, 2 runs (90 to 93 atoms): 39 to 42 s each on 16 vCPUs (AMD EPYC, Intel Xeon).", "searches for saddles and their ends with a learned potential, and not DFT (93 atoms): 15 s on one shared H100.", "rev-vdW-DF2 force constants of an adsorbate by finite differences in our DFT code (93 atoms): 394 s on 16 vCPUs (Intel Xeon)."]}